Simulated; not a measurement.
{"formula": "LaZn2Al3", "space_group": "C2/m", "property": "electric field gradients and quadrupole couplings", "method": {"name": "r²SCAN", "program": "dft", "known_error": "In our tests on 74 crystals, 83 quadrupole couplings of various elements lay typically 10% from the measured ones, and within 25% four times in five, though small ones can be far off."}, "notes": ["The gradients are for atoms at rest. Vzz is the tensor's principal value of largest size. A coupling is the size of eQVzz/h, for the isotope's tabulated quadrupole moment Q (Stone, IAEA, INDC(NDS)-0833, 2021). A site's number counts its element's sites in the structure's order."], "caution": "Some of these results are doubtful; see the notes after them.", "structure": {"cell": {"a": 15.726, "b": 4.217, "c": 7.768, "beta": 115.15}, "sites": [["La", "4i", 0.1516, 0, 0.0784], ["Zn", "4i", 0.1932, 0, 0.6869], ["Zn", "4i", 0.4825, 0, 0.8342], ["Al", "4i", 0.0367, 0, 0.3685], ["Al", "4i", 0.318, 0, 0.5533], ["Al", "4i", 0.4025, 0, 0.3123]], "relaxed_in": "r²SCAN", "starting_structure": "a calculated one from the Alexandria database"}, "values": {"sites": {"La": {"Vzz_1e21_V_per_m2": 2.08, "asymmetry": 0.94, "isotope": "139La", "quadrupole_coupling_size_MHz": 10.4, "highest_NQR_line_MHz": 2.01}, "Zn1": {"Vzz_1e21_V_per_m2": 0.63, "asymmetry": 0.18, "isotope": "67Zn", "quadrupole_coupling_size_MHz": 1.86, "highest_NQR_line_MHz": 0.553}, "Zn2": {"Vzz_1e21_V_per_m2": -1.18, "asymmetry": 0.16, "isotope": "67Zn", "quadrupole_coupling_size_MHz": 3.49, "highest_NQR_line_MHz": 1.04}, "Al1": {"Vzz_1e21_V_per_m2": -1.16, "asymmetry": 0.69, "Vzz_axis": "at 55° to its shortest bond (to Zn)", "isotope": "27Al", "quadrupole_coupling_size_MHz": 4.13, "highest_NQR_line_MHz": 1.15}, "Al2": {"Vzz_1e21_V_per_m2": -1.37, "asymmetry": 0.69, "Vzz_axis": "at 43° to its shortest bond (to Zn)", "isotope": "27Al", "quadrupole_coupling_size_MHz": 4.87, "highest_NQR_line_MHz": 1.35}, "Al3": {"Vzz_1e21_V_per_m2": -1.75, "asymmetry": 0.63, "Vzz_axis": "towards a neighbouring Zn", "isotope": "27Al", "quadrupole_coupling_size_MHz": 6.19, "highest_NQR_line_MHz": 1.74}}}, "ground_state": {"method": "r²SCAN", "program": "dft", "energy_above_hull_meV_per_atom": 81, "magnetic_order": "none"}, "notes_on_the_results": {"notes": ["By Löwdin's projections, Al1's p orbital along the axis of Vzz holds 0.91 electrons, and the two across it 0.78 each on average; Al2's p orbital along the axis of Vzz holds 0.94 electrons, and the two across it 0.80 each on average; Al3's p orbital along the axis of Vzz holds 0.89 electrons, and the two across it 0.79 each on average. These counts move charge from anions to cations, so they compare only between sites with like neighbours, and to about 0.03 electron. In our tests an imbalance of under 0.2 electron followed the gradient poorly.", "At La, Zn1 and Zn2, a coarser mesh of k-points may change the gradient by up to a quarter, or by 0.04 × 10²¹ V/m² where it is small.", "Where the asymmetry is near 1, Vzz's sign and axis say little."]}, "run_times": {"this_property": ["r²SCAN single point with electric field gradients, 2 runs (12 atoms): 9 s (432 k-points) and 21 s (864 k-points) on 16 vCPUs.", "r²SCAN single point (12 atoms, 432 k-points): 17 s on 16 vCPUs (Intel Xeon).", "Together these used 13 vCPU-minutes."]}}